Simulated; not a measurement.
{"formula": "La2O3", "space_group": "P-3m1", "property": "point defect", "of": {"defect": "interstitial H"}, "method": {"name": "r²SCAN supercell at one k-point, searched from several starting structures in PBEsol, corrected for its size, and set against HSE06's band edges, with the energies of the states that are stable or nearly so from a larger supercell of 120 atoms", "program": "VASP 6.6.1, with our DFT code for the band edges and the permittivity, and pydefect 0.10.1 for the correction", "known_error": "Hydrogen's levels were 0.07 eV from measured ones on average in eight semiconductors, though in wide gaps it came out deep where a shallow state is also seen; formation energies were 0.5 eV off for Schottky and Frenkel pairs, nearly all in halides, and a like calculation of neutral oxygen vacancies was 0.8 eV off; those tests had no larger supercell."}, "notes": ["Charges from +1 to −1 were calculated, in a supercell of 60 atoms whose images lie 10.0 Å apart. There, at one mean-value k-point, away from Γ, VASP relaxed 13 defect structures with PBEsol, and then, with r²SCAN, the best at each charge that the defect held. A relaxation stops, often at its first step in the second functional, once it is predicted to gain under 4 meV more in the first or 8 meV in the second, and that gain is counted. One that runs out of steps may have up to 50 meV left. The size correction (after Kumagai and Oba) uses a static permittivity of 26 to 27 by axis.", "Only its likeliest places were calculated, so a lower one may have been missed. Only the nearest neighbours are listed, so longer bonds may be left out. HSE06 often makes so wide a gap too narrow, by a few tenths of an eV or, in the widest, by over 2 eV, so levels may lie further from one edge or both than is given, and one just inside the true gap may be missed. The edges' error also passes into the formation energies of charged states, and of those with a shallow or localised carrier.", "The remaining notes are on the crystal's structure and ground state.", "The gap in r²SCAN is typically 20 to 30% too narrow, by our tests."], "caution": "Some of these results are doubtful; see the notes after them.", "structure": {"cell": {"a": 3.935, "c": 6.126}, "sites": [["La", "2d", "1/3", "2/3", 0.2461], ["O", "1a", 0, 0, 0], ["O", "2d", "1/3", "2/3", 0.6461]], "relaxed_in": "r²SCAN", "starting_structure": "a calculated one from the Materials Project"}, "values": {"host_band_gap_eV": 5.29, "stable_charges": [1, -1], "further_charges_may_be_stable": true, "transition_levels": [{"charges": "+1/-1", "above_valence_band_eV": 3.21, "below_conduction_band_eV": 2.08}], "formation_energy_with_fermi_level_at_valence_band_top_eV": {"+1": -1.73, "-1": 4.7}, "formation_energy_with_fermi_level_in_mid_gap_eV": 0.92, "growth_for_these_energies": {"favours_the_defect": "most", "chemical_potentials_from_elements_at_0_K_eV": {"H": -0.71}, "in_equilibrium_with": ["H₂ gas at 1000 K and 1 bar"]}}, "ground_state": {"method": "r²SCAN", "program": "our DFT code", "energy_above_hull_meV_per_atom": 0, "magnetic_order": "none"}, "notes_on_the_results": {"notes": ["Aligned by the mean electrostatic potential, HSE06's valence-band top lies 0.69 eV below r²SCAN's, and its conduction-band bottom 0.36 eV above r²SCAN's, whose gap is 4.24 eV with the supercell's settings. Unless it is said below, a deep level stays put while those edges move, so its depth changes by that edge's shift.", "With r²SCAN, VASP also relaxed the states that are stable or nearly so in a larger supercell, of 120 atoms whose images lie 13.6 Å apart, and corrected them likewise. That changed their energies by +0.02 eV at +1 and −0.01 eV at −1. The results include those changes, while the structures and any other state's energy are the first cell's. Counting from the valence-band top, the first cell alone gave (+1/−1) unsettled at 3.23 eV.", "The level (+1/−1) is where those two charges cross, but the charge 0 may be stable between them, since the search for a trapped electron found only one that has at most a quarter of its orbital on any one atom, and whose depth this method can't give. The charge of −1 may not be stable at all, since the state at a charge of 0 may lie lower.", "At a charge of +1, it has 1 O at 0.98 Å. At a charge of −1, it has 8 O at 2.56 to 2.98 Å and 6 La at 2.65 Å.", "Much of the conduction-band bottom lies on La, whose 4f levels r²SCAN misplaces, so the defect's levels are less sure than usual.", "These further numbers aren't settled. A state at a charge of 0 isn't counted, since a carrier might trap itself more deeply. If it is counted, then by r²SCAN's own states, at +1, 0 and −1, the metastable (+1/0) lies 0.71 eV below the conduction-band bottom. At a charge of 0 the search for a trapped electron found one that is bound by 0.63 eV, but only 14% of it lies on its leading atom. The distortion that traps the electron costs 0.86 eV, so that its light would peak at 3.80 eV.", "H₂ is taken as no richer than at 1000 K and 1 bar, and all else is at 0 K. Steam and hydrogen's other gaseous compounds are counted only as solids at 0 K, so in a crystal that hydrogen reduces easily the true formation energy is higher. With the Fermi level less than 1.73 eV above the valence-band top, or less than 0.59 eV below the conduction-band bottom, its energy is below zero, so it would form until it had pushed the Fermi level back."]}, "run_times": {"this_property": ["Our DFT code, r²SCAN single point (5 atoms, 144 k-points): 5 s on 4 vCPUs (AMD EPYC).", "Our DFT code, HSE06 single point with band energies (5 atoms, 75 k-points, bands at 7 k-points): 27 s on 16 vCPUs (AMD EPYC).", "Our DFT code, r²SCAN single point with band energies (5 atoms, 288 k-points, bands at 4 k-points): 5 s on 4 vCPUs (AMD EPYC).", "Our DFT code, r²SCAN DFPT Γ-point phonons, permittivity and Born charges with their ground state (5 atoms, 144 k-points, further k-points of its own for the field's response): 17 s on 4 vCPUs (AMD EPYC).", "pydefect, finite-size charge corrections, 20 runs: 2 to 4 s each on 4 vCPUs, summing to 44 s.", "Its runs, timed or not, include those on the perfect crystal, and any on an element, but not those behind its hull of competing phases."]}}